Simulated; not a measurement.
{"series": "Guests making the same hops into vacancies of amorphous Ni₅₀Ta₅₀, in which only the guest changes", "guest": "Ta", "host": "amorphous Ni₅₀Ta₅₀", "what": "One Ta atom on a site of Ni or Ta, hopping into a vacancy of that site's element beside it. A real glass needn't diffuse by vacancies, which can close up, above all when it's warm.", "method": "Plane-wave PAW DFT in our DFT code, in neutral cells at the host's own lattice, with a Gaussian smearing of 0.1 eV and no vibrational terms. r²SCAN relaxed the atoms to about 0.025 eV/Å, and ran climbing-image elastic bands to 0.06, at the one k-point (¼, ¼, ¼) and without the program's default test that a top has only one unstable direction. Its energies are single points with a search for lower electronic states, on a shifted 2×2×2 mesh, with a smooth cutoff centred on 510 eV, and are extrapolated to no smearing. PBEsol and RPBE have the same structures, scaled to the host's volume in that functional, with no relaxation or search of their own, so a very low barrier can come out negative. They start from r²SCAN's state, or for a foreign guest from V to Ni afresh, with a moment on it.", "search": "The learned potential PET-MAD-S 1.6 tried 96 random vacancies, each with up to three of its nearest like atoms. 76 stayed open at both ends of a hop with a barrier, and each took its easiest such hop. r²SCAN ran 12 of them for the host's own atom, and these are among those that it confirmed. So they aren't a fair sample of all its sites, and probably favour that atom over a guest. A guest starts from that atom's band. The potential also relaxed three bowed paths for it, and r²SCAN ran the lowest that went another way, if that was about as low. Other neighbours' hops, and the vacancy's way back round the guest, weren't tried.", "definitions": "The substitution energy is that of exchanging a host atom for the guest, with both elements as reservoirs. It and the binding count from any lower state to which the host relaxed once its atom was put back (host_settled_by_eV). A vacancy's formation energy is against its own element too. The binding is positive where the guest makes the vacancy cheaper to form. The barrier is the path's top over its start. The activation over the host's own atom is the guest's barrier, less that atom's on the same hop and less the binding. An element's reference is its crystal, relaxed in each functional: body-centred cubic Ta; face-centred cubic Ni (μB an atom: 0.7 in r²SCAN, 0.6 in PBEsol, 0.7 in RPBE). A rate is (kT/h) exp(−barrier/kT), with that prefactor assumed, for a guest that is already at the start. It ignores the hop back, and so is no rate of diffusion. Neighbours lie within 0.45 Å of the sum of the two covalent radii. Charges and volumes are Bader's, and are null where the program warned of unstable basins at or beside the guest, and for Be, whose charges proved erratic. Moments are Hirshfeld's, and in a host that is otherwise no magnet a small one on the cell alone may be an artefact. atoms_near lists those within 3.6 Å of the guest, by their x, y and z from it in Å. band is at the one k-point, and gives each image's distance of the guest from its start in Å, and its energy in eV. Of the other bands, an unfinished one was usually stopped as too high, so its top is no saddle, and one to no well ends under 0.05 eV below its top. band's_warnings are the program's own codes. estimated_change_at_a_relaxed_volume_eV comes from the pressures and the bulk modulus, and isn't included in any value.", "lab_check": "This missed its check. In 14 cases in glasses of metals alone, changes between guests in the main method's mean activation over the host's own atom were set against those in measured activation energies of diffusion (Hahn et al., 1987; Dörner and Mehrer, 1991; Sharma et al., 1994; Faupel et al., 2003). They were off by a mean of 0.28 eV, or 99% of their measured size, and 3 of the 6 over 0.3 eV had the right sign. No barrier, binding, substitution energy or vacancy's energy was checked by itself.", "known_errors": "Sites differ, and one guest's barriers in one host scatter by a median 60% of their mean. A missed path leaves a barrier too high. Twice as many bowed paths from another seed moved 48 barriers by a mean of 0.000 eV (0.0% of their mean size). Going from the one k-point to the mesh moved 1309 barriers of voids and vacancies by a mean of 0.05 eV (5% of their mean size), and a 3×3×3 mesh then moved 16 voids' barriers by a mean of 0.02 eV (1% of their mean size). VASP's r²SCAN, on the same structures, differed from 23 barriers by a mean of 0.005 eV (0.5% of their mean size). The test of a top's order left 13 voids' barriers unchanged, 12 of them in metallic glasses. Three more, in trial cells of nitrides, gave no comparison, as the repeat found a lower start. No larger cell was tried.", "the_host": {"cells": "3 periodic cells with no surface, chosen from four or five for a low energy and no strong Bragg peak, though so small a cell can be partly ordered or demixed. Learned potentials quenched them from the melt (NEP89, under 1 GPa, at about 2 and 8 K/ps). The learned PET-MAD-S 1.6 annealed each briefly and kept whichever of 450 or more local disturbances, swaps of unlike atoms among them, lowered it, and r²SCAN relaxed it to about zero stress. Such a glass can still settle further, and a deposited film can be more porous, less pure or crystalline.", "atoms_in_a_cell": {"Ni": 50, "Ta": 50}, "in_r²SCAN_without_spin": {"density_g_cm3": 13.91, "one_cell's_rough_bulk_modulus_GPa": 230, "states_at_the_Fermi_level_per_eV_and_atom": 0.83, "mean_Bader_charges_e": {"Ni": -0.81, "Ta": 0.81}}}, "over_the_hops": {"on_Ni_sites": {"substitution_energy_eV": {"count": 2, "mean": {"r²SCAN": 1.06, "PBEsol": 1.07, "RPBE": 0.98}, "r²SCAN's_range": [0.83, 1.28], "r²SCAN's_standard_error": 0.22, "methods'_agreement_beyond_0.05_eV": {"on_each_member's_sign": {"agree": 2, "disagree": 0}, "on_each_pair's_order": {"agree": 1, "disagree": 0}}}, "binding_to_the_vacancy_eV": {"count": 2, "mean": {"r²SCAN": 0.21, "PBEsol": 0.24, "RPBE": 0.19}, "r²SCAN's_range": [0.11, 0.31], "r²SCAN's_standard_error": 0.1, "methods'_agreement_beyond_0.05_eV": {"on_each_member's_sign": {"agree": 2, "disagree": 0}, "on_each_pair's_order": {"agree": 1, "disagree": 0}}}, "barrier_eV": {"count": 1, "mean": {"r²SCAN": 2.93, "PBEsol": 2.97, "RPBE": 2.74}, "methods'_agreement_beyond_0.05_eV": {"on_each_member's_sign": {"agree": 1, "disagree": 0}}}, "activation_over_the_host's_own_atom_eV": {"count": 1, "mean": {"r²SCAN": 0.7, "PBEsol": 0.69, "RPBE": 0.71}, "methods'_agreement_beyond_0.05_eV": {"on_each_member's_sign": {"agree": 1, "disagree": 0}}}}, "on_Ta_sites": {"barrier_eV": {"count": 2, "mean": {"r²SCAN": 0.2, "PBEsol": 0.14, "RPBE": 0.21}, "r²SCAN's_range": [0.15, 0.25], "r²SCAN's_standard_error": 0.05, "methods'_agreement_beyond_0.05_eV": {"on_each_member's_sign": {"agree": 2, "disagree": 0}, "on_each_pair's_order": {"agree": 1, "disagree": 0}}}}}, "hops": [{"hop": 1, "cell": 1, "between_sites_of": "Ni", "no_barrier": "From both sites the guest relaxed to within 1 Å of one place, so it makes no hop between them.", "substitution_energy_eV": {"r²SCAN": 1.28, "PBEsol": 1.27, "RPBE": 1.15}, "binding_to_the_vacancy_eV": {"r²SCAN": 0.31, "PBEsol": 0.32, "RPBE": 0.22}, "barrier_of_the_host's_own_atom_eV": {"r²SCAN": 0.93, "PBEsol": 0.86, "RPBE": 0.83}, "vacancy's_formation_energy_with_no_guest_eV": {"r²SCAN": 1.58, "PBEsol": 1.68, "RPBE": 1.55}, "in_r²SCAN": {"with_no_vacancy": {"distance_from_the_site_Å": 0.2, "neighbours": {"Ni": {"count": 3, "shortest_Å": 2.4, "mean_Å": 2.63}, "Ta": {"count": 9, "shortest_Å": 2.65, "mean_Å": 2.88}}, "charge_e": 0.12, "volume_Å³": 16.3, "moment_μB": 0.0}, "at_the_start": {"neighbours": {"Ni": {"count": 1, "shortest_Å": 2.85, "mean_Å": 2.85}, "Ta": {"count": 11, "shortest_Å": 2.57, "mean_Å": 3.05}}, "charge_e": -0.02, "volume_Å³": 18.6, "moment_μB": 0.0, "atoms_near": "Ta 0.19 -2.37 0.99; Ta 0.24 1.20 -2.29; Ta -2.14 -0.12 1.67; Ta -1.75 2.23 0.07; Ni -0.26 1.63 2.32; Ta 1.66 -1.39 -1.93; Ta 2.67 1.09 -0.71; Ta 2.07 0.45 2.22; Ta 1.17 2.87 0.40; Ni 3.14 -1.28 0.45; Ni 0.04 -3.15 -1.36; Ta -2.98 -0.04 -1.83; Ta -2.51 -2.48 -0.41"}}}, {"hop": 2, "cell": 1, "between_sites_of": "Ni", "doubts": ["Some of these results are doubtful; see the notes after them."], "barrier_eV": {"r²SCAN": 2.93, "PBEsol": 2.97, "RPBE": 2.74}, "end_over_start_eV": {"r²SCAN": 2.9, "PBEsol": 2.95, "RPBE": 2.71}, "substitution_energy_eV": {"r²SCAN": 0.83, "PBEsol": 0.87, "RPBE": 0.81}, "binding_to_the_vacancy_eV": {"r²SCAN": 0.11, "PBEsol": 0.15, "RPBE": 0.16}, "activation_over_the_host's_own_atom_eV": {"r²SCAN": 0.7, "PBEsol": 0.69, "RPBE": 0.71}, "barrier_of_the_host's_own_atom_eV": {"r²SCAN": 2.12, "PBEsol": 2.13, "RPBE": 1.87}, "vacancy's_formation_energy_with_no_guest_eV": {"r²SCAN": 0.81, "PBEsol": 0.81, "RPBE": 0.8}, "log10_of_the_hop's_rate_per_s": {"100 °C": {"r²SCAN": -26.7, "PBEsol": -27.2, "RPBE": -24.2, "spread": 3.0}, "400 °C": {"r²SCAN": -8.8, "PBEsol": -9.1, "RPBE": -7.4, "spread": 1.7}}, "in_r²SCAN": {"with_no_vacancy": {"distance_from_the_site_Å": 0.7, "neighbours": {"Ni": {"count": 6, "shortest_Å": 2.45, "mean_Å": 2.6}, "Ta": {"count": 8, "shortest_Å": 2.81, "mean_Å": 3.13}}, "charge_e": 0.77, "volume_Å³": 15.1, "moment_μB": 0.0}, "at_the_start": {"neighbours": {"Ni": {"count": 5, "shortest_Å": 2.44, "mean_Å": 2.58}, "Ta": {"count": 8, "shortest_Å": 2.79, "mean_Å": 3.1}}, "charge_e": 0.57, "volume_Å³": 16.1, "moment_μB": 0.0, "atoms_near": "Ni -1.38 1.83 -0.82; Ni 1.42 -1.62 -1.26; Ni -2.24 0.43 1.06; Ni -1.28 0.00 -2.34; Ni 2.72 0.34 -0.40; Ta -0.39 1.45 2.35; Ta 1.28 1.06 -2.28; Ta 1.84 -1.73 1.36; Ta -0.89 -2.65 -0.79; Ta -0.87 -1.94 2.14; Ta 1.04 3.05 0.05; Ta 2.36 1.41 1.92"}, "at_the_top": {"neighbours": {"Ni": {"count": 3, "shortest_Å": 2.64, "mean_Å": 2.97}, "Ta": {"count": 8, "shortest_Å": 2.49, "mean_Å": 2.77}}, "charge_e": -0.18, "volume_Å³": 18.0, "moment_μB": 0.0, "atoms_near": "Ta -0.95 2.20 -0.67; Ni -1.88 -0.20 -1.85; Ta 1.70 -1.77 -0.99; Ta -1.26 -2.33 -0.09; Ta -0.22 -0.53 2.62; Ta 2.10 1.65 -0.70; Ta -2.71 -0.28 0.96; Ni 0.85 -2.48 1.32; Ta 2.49 -0.27 1.55; Ta 0.76 2.18 2.04; Ni -1.76 1.88 2.13"}, "moving_most_across_the_top": "the guest", "at_the_end": {"neighbours": {"Ni": {"count": 3, "shortest_Å": 2.78, "mean_Å": 2.9}, "Ta": {"count": 8, "shortest_Å": 2.53, "mean_Å": 2.73}}, "charge_e": -0.32, "volume_Å³": 17.9, "moment_μB": 0.0}, "jump_Å": 2.71, "neighbours_left_behind": 8, "other_atoms_that_moved_over_1_Å": ["Ni 1.2"], "band": [[0.0, 0.0], [0.2, 0.06], [0.4, 0.3], [0.7, 0.97], [1.2, 1.84], [1.8, 2.33], [2.0, 2.69], [2.4, 2.91], [2.7, 2.85]], "moved_with_spin": false, "rise_in_the_cell's_pressure_from_start_to_top_GPa": 1.09, "estimated_change_at_a_relaxed_volume_eV": {"barrier": -0.01}}, "notes_on_the_results": {"doubts": ["The end lies under 0.05 eV below the top, on the band or in the single points, so the guest may fall straight back."]}}, {"hop": 3, "cell": 2, "between_sites_of": "Ta", "barrier_eV": {"r²SCAN": 0.25, "PBEsol": 0.17, "RPBE": 0.26}, "end_over_start_eV": {"r²SCAN": -0.18, "PBEsol": -0.22, "RPBE": -0.16}, "vacancy's_formation_energy_with_no_guest_eV": {"r²SCAN": 1.51, "PBEsol": 1.63, "RPBE": 1.46}, "log10_of_the_hop's_rate_per_s": {"100 °C": {"r²SCAN": 9.5, "PBEsol": 10.6, "RPBE": 9.4, "spread": 1.2}, "400 °C": {"r²SCAN": 11.3, "PBEsol": 11.9, "RPBE": 11.2, "spread": 0.7}}, "in_r²SCAN": {"at_the_start": {"neighbours": {"Ni": {"count": 4, "shortest_Å": 2.47, "mean_Å": 2.65}, "Ta": {"count": 8, "shortest_Å": 2.84, "mean_Å": 3.04}}, "charge_e": 0.73, "volume_Å³": 17.0, "moment_μB": 0.0, "atoms_near": "Ni -1.88 1.29 -0.95; Ni -1.15 -2.19 0.18; Ni 2.04 1.75 -0.08; Ta -0.16 2.83 0.13; Ta 1.01 -2.11 -1.67; Ta 2.89 -0.59 -0.03; Ni -2.22 1.41 1.39; Ta -1.36 -0.75 2.58; Ta 1.19 -2.26 1.63; Ta 1.30 0.33 2.84; Ta -1.76 -1.34 -2.26; Ta -3.26 -0.68 0.03"}, "at_the_top": {"neighbours": {"Ni": {"count": 6, "shortest_Å": 2.46, "mean_Å": 2.89}, "Ta": {"count": 10, "shortest_Å": 2.71, "mean_Å": 3.32}}, "charge_e": 0.76, "volume_Å³": 17.3, "moment_μB": 0.0, "atoms_near": "Ni -2.16 1.16 -0.14; Ni 1.93 1.60 0.68; Ta 0.86 -2.35 -1.03; Ni -1.32 -2.24 0.89; Ta -0.34 2.61 0.95; Ta 2.72 -0.78 0.72; Ta -1.98 -1.59 -1.56; Ni -1.69 0.59 -2.58; Ni 1.93 -0.33 -2.50; Ni -1.02 2.67 -1.53; Ta 0.95 -2.39 2.27; Ni -0.08 -1.08 -3.37; Ni -2.50 1.36 2.18"}, "moving_most_across_the_top": "the guest", "at_the_end": {"neighbours": {"Ni": {"count": 7, "shortest_Å": 2.53, "mean_Å": 2.73}, "Ta": {"count": 6, "shortest_Å": 2.74, "mean_Å": 2.97}}, "charge_e": 0.89, "volume_Å³": 15.9, "moment_μB": 0.0}, "jump_Å": 1.71, "neighbours_left_behind": 6, "other_atoms_that_moved_over_1_Å": [], "band": [[0.0, 0.0], [0.3, 0.09], [0.8, 0.21], [1.0, 0.17], [1.4, -0.05], [1.6, -0.16], [1.7, -0.21]], "moved_with_spin": false, "rise_in_the_cell's_pressure_from_start_to_top_GPa": -0.31, "estimated_change_at_a_relaxed_volume_eV": {"barrier": -0.02}}}, {"hop": 4, "cell": 3, "between_sites_of": "Ta", "barrier_eV": {"r²SCAN": 0.15, "PBEsol": 0.1, "RPBE": 0.17}, "end_over_start_eV": {"r²SCAN": -1.02, "PBEsol": -1.05, "RPBE": -0.96}, "vacancy's_formation_energy_with_no_guest_eV": {"r²SCAN": 2.99, "PBEsol": 3.06, "RPBE": 2.75}, "log10_of_the_hop's_rate_per_s": {"100 °C": {"r²SCAN": 10.9, "PBEsol": 11.5, "RPBE": 10.6, "spread": 0.9}, "400 °C": {"r²SCAN": 12.0, "PBEsol": 12.4, "RPBE": 11.9, "spread": 0.5}}, "in_r²SCAN": {"at_the_start": {"neighbours": {"Ni": {"count": 5, "shortest_Å": 2.44, "mean_Å": 2.58}, "Ta": {"count": 7, "shortest_Å": 2.93, "mean_Å": 3.09}}, "charge_e": 0.91, "volume_Å³": 16.6, "moment_μB": 0.0, "atoms_near": "Ni 1.01 1.60 1.55; Ni -1.62 -0.82 -1.78; Ni -0.11 -2.51 -0.69; Ni -0.04 0.91 -2.47; Ni 0.36 2.59 -0.65; Ta -2.86 -0.35 0.53; Ta 1.75 -1.98 1.26; Ta -1.44 1.99 1.80; Ta -2.07 1.89 -1.21; Ta 0.38 -0.14 3.16; Ta -1.02 -2.51 1.71; Ta 0.51 -1.39 -2.94; Ni 2.27 -2.34 -1.31"}, "at_the_top": {"neighbours": {"Ni": {"count": 7, "shortest_Å": 2.42, "mean_Å": 2.75}, "Ta": {"count": 9, "shortest_Å": 2.82, "mean_Å": 3.42}}, "charge_e": 1.12, "volume_Å³": 16.8, "moment_μB": 0.0, "atoms_near": "Ni 0.25 1.58 1.82; Ni -0.71 0.90 -2.25; Ni -0.87 -2.44 -0.38; Ni -0.35 2.58 -0.37; Ta 1.04 -2.09 1.57; Ni -2.31 -0.75 -1.52; Ni 1.51 -2.38 -1.04; Ta -0.27 -1.45 -2.71; Ni 2.17 2.27 0.51; Ta 2.54 0.31 2.21; Ta -0.36 -0.18 3.40; Ta -2.72 1.86 -0.95; Ta -2.17 1.87 2.01; Ni 3.19 -1.34 0.51"}, "moving_most_across_the_top": "the guest", "at_the_end": {"neighbours": {"Ni": {"count": 9, "shortest_Å": 2.56, "mean_Å": 2.77}, "Ta": {"count": 6, "shortest_Å": 3.04, "mean_Å": 3.18}}, "charge_e": 1.16, "volume_Å³": 15.5, "moment_μB": 0.0}, "jump_Å": 2.23, "neighbours_left_behind": 6, "other_atoms_that_moved_over_1_Å": [], "band": [[0.0, 0.0], [0.3, 0.06], [0.8, 0.18], [1.2, 0.02], [1.7, -0.43], [2.1, -0.94], [2.2, -1.02]], "moved_with_spin": false, "rise_in_the_cell's_pressure_from_start_to_top_GPa": -0.31, "estimated_change_at_a_relaxed_volume_eV": {"barrier": -0.01}}}], "run_times": ["r²SCAN relaxations and elastic bands in our DFT code, for a hop into a vacancy, 5 runs (99 atoms): 19 to 48 s each on one H100.", "searches for lower electronic states, and single points in r²SCAN, PBEsol and RPBE, in our DFT code, 6 runs (99 to 100 atoms): 58 to 183 s each on one H200.", "a search for paths on the learned potential PET-MAD-S 1.6, 2 runs (99 atoms): 34 to 482 s each on 4 vCPUs (Intel Xeon).", "searches for lower electronic states, and single points in r²SCAN, PBEsol and RPBE, in our DFT code, 5 runs (99 to 100 atoms): 54 to 154 s each on one H100.", "r²SCAN relaxations in our DFT code, of a guest on the host's site, 2 runs (100 atoms): 333 to 368 s each on 8 vCPUs (AMD EPYC 9755).", "r²SCAN relaxations and elastic bands in our DFT code, for a hop into a vacancy (99 atoms): 27 s on one H200.", "r²SCAN relaxation of an element's crystal in our DFT code, 2 runs (1 atoms): 7 to 11 s each on 8 vCPUs (AMD EPYC).", "PBEsol relaxation of an element's crystal in our DFT code, 2 runs (1 atoms): 7 to 8 s each on 8 vCPUs (AMD EPYC).", "RPBE relaxation of an element's crystal in our DFT code, 2 runs (1 atoms): 8 to 9 s each on 8 vCPUs (AMD EPYC)."]}